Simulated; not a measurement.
{"formula": "BaFe2OS2", "space_group": "Pmmn", "property": "magnetic ordering temperature, exchange couplings and magnons", "method": {"name": "r²SCAN fit to collinear orders' energies, with a classical Monte Carlo", "program": "The DFT code and UppASD 6.0.2", "known_error": "On insulators in our tests, it came within a quarter of the measured ordering temperature for 8 of 17, and was mostly too high."}, "notes": ["These values belong to the calculated collinear order, which may well not be the real one, and another order would have others.", "The couplings are from the energies of collinear orders, with the relaxed crystal held. 21 runs were made, in cells of up to 24 atoms. The k-meshes have 48 to 96 points. The order's distortion, which is averaged out of the structure, is left out of these runs too. It lowers the calculated order, so the model can understate that order's stability and its ordering temperature.", "The Curie–Weiss temperature is much rougher than an ordering temperature, and can have the wrong sign where couplings compete.", "A coupling's neighbours are the number of such pairs that an atom of its first site has, on average.", "With the same couplings, quantum spins S would have mean-field and Curie–Weiss temperatures (S + 1)/S times as large as these classical ones.", "For Cr, Mn, Fe and Ni, r²SCAN's couplings are about 1.2 to 2.2 times too strong (judging by Alaei et al., arXiv:2504.15764). Classical spins order too low, which partly hides that in the temperature.", "The remaining notes are on the crystal's structure and ground state.", "r²SCAN can choose the wrong magnetic order, or give one to a crystal that really has none.", "r²SCAN puts the magnetic metals Cr, Fe and Co too low in energy beside many of their compounds, so this crystal's energy above the hull may be too high."], "caution": "Some of these results are doubtful; see the notes after them.", "structure": {"origin_choice": 2, "cell": {"a": 3.956, "b": 9.447, "c": 6.528}, "sites": [["Ba", "2a", 0.25, 0.25, 0.011], ["Fe", "4e", 0.25, 0.5729, 0.3872], ["O", "2b", 0.25, 0.75, 0.2607], ["S", "4e", 0.25, 0.5405, 0.7374]], "relaxed_in": "r²SCAN", "starting_structure": "a calculated one from the Materials Project"}, "values": {"neel_temperature_K": null, "mean_field_temperature_K": null, "curie_weiss_temperature_K": -479, "model_keeps_the_order": null, "magnon_bandwidth_meV": null, "mean_spins_with_what_they_induce_μB": {"Fe": 4.0}, "chief_couplings": [{"pair": "Fe–Fe", "distance_Å": 2.82, "neighbours": 2, "spins": "half opposed", "J_meV": -10.5}, {"pair": "Fe–Fe", "distance_Å": 3.35, "neighbours": 1, "spins": "opposed", "J_meV": -80.6}, {"pair": "Fe–Fe", "distance_Å": 3.96, "neighbours": 2, "spins": "opposed", "J_meV": -22.9}, {"pair": "Fe–Fe", "distance_Å": 5.18, "neighbours": 2, "spins": "parallel", "J_meV": 1.1}, {"pair": "Fe–Fe", "distance_Å": 5.33, "neighbours": 4, "spins": "half opposed", "J_meV": 4.0}, {"pair": "Fe–Fe", "distance_Å": 5.6, "neighbours": 2, "spins": "half opposed", "J_meV": 1.8}, {"pair": "Fe–Fe", "distance_Å": 6.53, "neighbours": 2, "spins": "parallel", "J_meV": 1.0}]}, "ground_state": {"method": "r²SCAN", "program": "dft", "energy_above_hull_meV_per_atom": 16, "magnetic_order": "antiferromagnetic"}, "notes_on_the_results": {"notes": ["They are fitted to E = −Σ J e·e over pairs of unit vectors, so a positive J favours parallel spins. There are 11 couplings, out to 7.3 Å, which take in those of longer bonds. Of the couplings, 4 are too small to tell from none, and taken as none. The fit has no separate term for one bond within that reach. The fit misses the energies by 0.78 meV per spin, where those energies span 130 meV per spin.", "All of one atom's couplings add up to: Fe +130 meV. In such a sum each counts as positive where it favours this order. In the model, parallel spins lie 127 meV per spin above this order, with the structure held.", "Cooled in UppASD, the model ends in a spiral or canted state, 1.4 meV per spin below this order. That gain is 2.2% of the cooled state's energy. In that state the Fe–Fe pairs at 2.82 Å that are parallel in this order have a mean cosine of −0.17, and the Fe–Fe pairs at 5.33 Å that are opposed in this order have a mean cosine of +0.17. The gain is under twice what the fit misses its own energies by, so it doesn't show which state is really lower.", "In a classical Monte Carlo (UppASD) the cooled state orders at 113 K, against 515 K in mean field. Since that state isn't the collinear order that was calculated, neither of its temperatures is given as a value. In one direction its order has next to no stiffness, since its layers or chains are hardly coupled or since couplings cancel, and a lone layer or chain of such spins never quite orders. So the Monte Carlo's figure is only an estimate: the temperature at which the order spreads across the finite sample that was simulated, or across one of its layers. Whether and where the real crystal orders would depend on its anisotropy and on quantum fluctuations, which are left out.", "The remaining notes are on the crystal's structure and ground state.", "In its magnetic order, a distortion strains the crystal by up to 0.8% and shifts atoms by up to 0.04 Å, which is averaged out in the structure that is given.", "Without a U, the gap in r²SCAN of a compound with moments on an open d shell can be several times too narrow."]}, "run_times": {"this_property": ["r²SCAN single point, 18 runs (spin-polarised): from 8 s to 17 s (both of those: 24 atoms, 48 k-points) on 16 vCPUs (AMD EPYC), summing to 3.6 min.", "r²SCAN single point, 3 runs (12 atoms, 96 k-points, spin-polarised): 36 to 49 s each on 4 vCPUs, summing to 2.0 min.", "UppASD, classical Heisenberg Monte Carlo temperature scan with the model's ground state (8 spins and 60 couplings per cell, supercells of some thousands of spins): 22 s on 16 vCPUs (Intel Xeon).", "Together these used 71 vCPU-minutes."]}}